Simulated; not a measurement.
{"material": "amorphous La₄₄Ca₃₀Ti₂₆", "nominal_atomic_percent": {"Ca": 30.0, "La": 44.0, "Ti": 26.0}, "how_its_cells_were_made": "The learned potential PET-MAD-S 1.6 cooled 6 melts of about 100 atoms (starting temperature 1600 to 1800 K) at 17 to 20 K/ps, with its pressure corrected to DFT's, to 45% of their starting temperature, and then to 300 K in a few ps. VASP, in r²SCAN at one k-point, without spin, then relaxed each glass's atoms and volume at 0 K. So fast a quench leaves more disorder than a real glass has, and the composition may really crystallise or unmix.", "caution": "Some of these results are doubtful; see the notes after them.", "cell": "Number 2 of 6. One cell's values scatter about the glass's.", "atoms_in_the_cell": {"Ca": 30, "La": 44, "Ti": 26}, "structure": {"method": "A learned potential's quench, relaxed in r²SCAN by VASP.", "cubic_cell_side_angstrom": 15.006, "positions_angstrom": {"Ca": [[12.08, 4.03, 12.52], [11.27, 0.73, 9.31], [11.3, 1.21, 0.17], [7.66, 2.28, 3.55], [9.94, 12.43, 0.47], [4.46, 6.05, 4.04], [8.56, 3.79, 11.52], [8.08, 5.16, 5.67], [1.29, 4.9, 2.37], [14.71, 2.84, 14.93], [2.17, 2.11, 4.74], [6.61, 7.41, 11.84], [8.07, 2.42, 8.2], [14.5, 1.46, 11.29], [4.47, 3.07, 1.62], [14.42, 2.2, 7.34], [5.17, 3.27, 6.34], [7.9, 3.03, 0.09], [1.29, 0.02, 2.04], [14.23, 14.05, 13.98], [13.14, 6.41, 0.59], [1.65, 8.39, 4.38], [2.63, 1.69, 8.98], [5.47, 14.81, 6.17], [0.39, 10.91, 0.56], [10.77, 4.3, 2.32], [5.62, 1.06, 10.89], [8.89, 10.48, 12.51], [7.04, 9.63, 0.2], [4.9, 6.64, 0.32]], "La": [[6.14, 10.17, 9.54], [7.47, 11.84, 6.67], [11.4, 6.69, 5.29], [10.82, 2.68, 5.59], [8.46, 8.65, 5.95], [3.84, 10.19, 1.67], [11.77, 4.45, 8.62], [9.24, 6.46, 14.5], [0.07, 11.1, 11.89], [3.69, 10.05, 12.75], [3.31, 13.17, 14.71], [14.13, 5.26, 5.17], [5.05, 4.01, 12.88], [12.14, 9.84, 14.17], [9.06, 6.53, 8.92], [12.76, 13.29, 2.3], [0.62, 11.96, 3.94], [8.04, 13.59, 9.44], [2.16, 5.19, 7.07], [14.5, 13.1, 8.9], [8.74, 14.81, 12.99], [2.21, 13.73, 11.41], [13.34, 1.96, 3.49], [5.17, 14.68, 2.34], [5.48, 7.17, 7.46], [1.79, 13.86, 6.62], [3.95, 10.17, 6.61], [2.97, 1.52, 13.67], [9.92, 8.83, 2.31], [9.68, 10.17, 9.16], [4.81, 4.79, 9.75], [10.86, 7.3, 11.81], [3.7, 12.27, 3.98], [3.98, 12.92, 8.91], [11.72, 12.58, 11.36], [1.53, 7.66, 14.82], [9.04, 14.73, 5.52], [5.98, 12.6, 12.22], [6.19, 9.25, 3.99], [13.18, 9.41, 3.44], [12.96, 14.45, 5.67], [10.45, 11.83, 4.49], [7.52, 12.32, 3.12], [7.88, 6.45, 2.37]], "Ti": [[14.5, 6.42, 8.08], [11.44, 9.75, 6.47], [8.06, 14.95, 1.19], [14.88, 4.25, 9.82], [2.41, 4.55, 14.21], [1.45, 6.16, 10.04], [6.64, 13.0, 0.12], [14.08, 7.91, 12.69], [1.88, 8.21, 7.87], [2.14, 3.78, 11.59], [11.14, 12.43, 7.51], [1.41, 8.47, 11.36], [13.61, 6.51, 10.49], [12.57, 9.38, 11.0], [2.28, 10.41, 9.58], [12.09, 7.9, 8.46], [12.67, 10.61, 8.65], [10.52, 0.24, 3.2], [13.99, 8.65, 6.49], [5.97, 0.4, 14.36], [13.43, 11.44, 6.16], [14.74, 8.95, 9.21], [2.9, 6.34, 12.3], [0.26, 5.36, 12.5], [0.91, 10.64, 7.13], [3.67, 8.03, 10.03]]}}, "density": {"method": "The volume that VASP's r²SCAN gave after the learned potential's quench.", "known_error": "Against 31 measured amorphous metals it was 3% high on average, and its root-mean-square error in a change was 9%.", "g_per_cm3": 4.21}, "resistivity": {"method": "Calculated by the Kubo–Greenwood formula, in r²SCAN without spin, by our plane-wave PAW DFT code, at 500 eV on a shifted 3×3×3 mesh. The formula's delta function is broadened to a half-width of 0.1 eV at 1/e of its height. The conductivity is averaged over the axes. The structure is VASP's relaxed one, with no thermal motion, so the temperature enters only by the Fermi function. Spin–orbit coupling, localisation beyond the cell, and a real sample's impurities, voids and surfaces are left out.", "known_error": "It narrowly missed our bar on 93 measured amorphous metals with under 40% of Mn, Fe and Co. It was about 10% low on average, and the root-mean-square error of the logarithm was 26% (32% among films), against 53% for one constant. By a split made afterwards, the 71 that are based on transition metals give 21% against 28%, with 83% of clearly different pairs in the right order, where our bar is 85%. All ten that measure over 300 µΩ cm came out at 0.4 to 0.7 of that. Only one of the 93 held nitrogen, and none was a boride or phosphide of an early transition metal.", "cautions": ["Some of these results are doubtful; see the notes after them."], "at_300_k_microohm_cm": 198.0, "at_other_broadenings_microohm_cm": {"0.05 eV": 202.0, "0.2 eV": 187.0, "0.4 eV": 176.0}, "notes_on_the_results": {"cautions": ["In this cell, the program found no broadening at which the conductivity is level at 300 K.", "Among the checked alloys that were calculated at 100 to 200 µΩ cm, one constant did as well as this method (22%), so a small difference from another such alloy may not be real."]}}, "density_of_states": {"method": "Our sums over the same levels, in r²SCAN without spin, by our plane-wave PAW DFT code, each broadened by exp(−x²/s²) with s = 0.15 eV, and counting both spins.", "known_error": "It wasn't checked against measurements. A measured Sommerfeld coefficient is larger than the bare one, by the electrons' coupling to vibrations and spins.", "at_the_fermi_level_per_ev_and_atom": 1.3}, "notes_on_the_results": {"caution": ["Some or all of this alloy's cells have partly unmixed, into domains about as wide as a cell. So the values can depend on the cell's size, and needn't be a uniform glass's."]}, "run_times": ["r²SCAN ground state and Kubo–Greenwood sums in our DFT code (100 atoms): 256 s on 60 vCPUs (AMD EPYC)."]}